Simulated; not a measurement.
{"material": "Ruddlesden–Popper Ba₂ZrO₄, stress-free", "wanted": "its permittivity, soft modes and gap, as a capacitor's dielectric", "series": ["Ruddlesden–Popper A₂ZrO₄, stress-free: A changes", "Ruddlesden–Popper Ba₂MO₄, stress-free: M changes", "Ruddlesden–Popper Baₙ₊₁ZrₙO₃ₙ₊₁, stress-free: n changes"], "method": "Plane-wave PAW DFT in VASP 6.6.1 (a patched build, r10 and r13), at 0 K and without spin, in a neutral periodic cell, Ba₈Zr₄O₁₆. It has a cutoff of 600 eV, mostly the GW potentials, a correction for Pulay stress, and 8 k-points, moved a quarter of a step off Γ. The learned potential PET-MAD searched for distortions from 34 shaken starts, and PBEsol relaxed its lowest minimum. Each functional relaxed the atoms and the lattice itself, and went on downhill wherever a vibration at Γ was unstable, alone or with a strain, whose stiffness was taken from the learned potential. So only distortions with this cell's period were tried. Force constants are by central differences: along all 81 directions in PBEsol, and along the soft and polar ones (24 in r²SCAN+rVV10 and 26 in the LDA) in the others, with PBEsol's between the rest. Optical permittivities and Born charges are by perturbation theory, which VASP doesn't have for meta-GGAs. So each permittivity that is labelled r²SCAN+rVV10 has that functional's structure and forces, but PBEsol's optical part and Born charges on that structure. For fields of 1 MV/cm, the atoms are relaxed at fixed strain under the field's forces on their zero-field Born charges, with the symmetry that the field leaves. Gaps are on a finer mesh through Γ. A hybrid's is for the r²SCAN+rVV10 structure, as PBEsol's gap there plus the hybrid's change from it on a coarse mesh. The dielectric-dependent hybrid is PBE0 with its share of exact exchange set to 1 over PBEsol's mean optical permittivity there. In the LDA the force constants and the relaxations in a field have a real-space grid twice as fine as the structure's, since the force on Zr is sensitive to it. G₀W₀'s gap is likewise PBEsol's plus its change, from PBEsol's orbitals in the primitive cell, with full-frequency screening and the basis extrapolated from cutoffs of 250 and 400 eV.", "definitions": "Permittivities are relative and at fixed strain, for one domain with classical ions at 0 K, and have no part from moving walls, hopping defects or carriers. a, b and c are the conventional axes of the ideal Ruddlesden–Popper structure, as this cell deforms them. Where it shears them, values along a, b and c are along the three perpendicular directions that lie nearest to them. A mean is a third of the trace. A numerical range is for every force constant being 0.1 eV/Å² stiffer or softer, and a permittivity is given as over a value where a direction that carries a dipole is too flat to resolve. The permittivity between two fields is the change in electric displacement over the change in field, each applied to the relaxed cell. An axis's soft mode is the lowest transverse vibration that gives at least a tenth of the ions' permittivity along it, or else the one that gives most. Where several give about a tenth, a slight change in the forces can change which that is. A negative frequency is an imaginary one. A polar distortion is one that allows a polarisation which the ions on their ideal sites wouldn't, and may be only a dopant's off-centring. Shifts are from the nearest ideal sites, less the anions' mean shift. Their polarisation has no part from the electrons, and includes that of the atoms that move around a dopant or vacancy, which isn't ferroelectricity. Space groups hold within 0.012 Å, and coordinations are Hoppe's effective ones. A cell's framework is the bonds of the cations on Zr's sites, up to 1.3 times each one's mean length. The cell counts as its phase while it keeps most of the ideal framework's bonds, gains few others, and keeps roughly its shape, so it may be tilted, distorted, or rebuilt around a dopant.", "known_errors": ["Against measurements, where the first method is judged by marks that were set beforehand. In these checks alone, a cell with any polar distortion counts as having a 1/ε of 0, since none of the measured crystals is ferroelectric.", "1/ε of zirconates, hafnates, scandates and like perovskites at room temperature, in r²SCAN+rVV10, PBEsol and the LDA: 22 values are off by a mean 10%, 13% and 11%, or with signs −2.5%, −8% and −2.3% (mark 20%). That passes.", "1/ε between undoped oxides or their axes, in r²SCAN+rVV10, PBEsol and the LDA: 20 changes are off by 23%, 24% and 26% of their mean size (mark 50%); the sign is right in 20, 20 and 20 of 20 (mark 80%). That passes. Scored again afterwards, with each polar cell's own permittivity: 20 changes are off by 24%, 26% and 26% of their mean size; the sign is right in 20, 19 and 20 of 20.", "The permittivity in a field has no check against measurements for such oxides.", "Undoped oxides' soft modes at room temperature, in r²SCAN+rVV10, PBEsol and the LDA: 11 values are off by a mean 17%, 27% and 15%, or with signs −14%, −27% and −9% (mark 15%). That misses.", "Undoped oxides' lattice constants at room temperature, in r²SCAN+rVV10, PBEsol and the LDA: 12 values are off by a mean 0.2%, 0.3% and 1.2%, or with signs −0.2%, −0.3% and −1.2% (mark 0.5%). That passes.", "Undoped oxides' optical permittivity, which for the first method is PBEsol's on its structure, in r²SCAN+rVV10, PBEsol and the LDA: 7 values are off by a mean 15%, 16% and 15%, or with signs 15%, 16% and 15% (mark 10%). That misses.", "Undoped oxides' gaps, mostly optical ones, in HSE06, the dielectric-dependent hybrid, r²SCAN+rVV10, PBEsol and the LDA: 18 values are off by a mean 8%, 6%, 29%, 42% and 40%, or with signs −2.6%, 3.0%, −29%, −42% and −40% (mark 10%); 11 changes are off by 38%, 20%, 38%, 48% and 43% of their mean size (mark 50%); the sign is right in 10, 11, 10, 9 and 10 of 11 (mark 80%). That passes.", "A ferroelectric cell's permittivity is that of one frozen domain. So a dopant or strain that makes it more polar can lower it here, and yet raise it at room temperature, by bringing the Curie point nearer. No such permittivity has a check against measurements.", "A finer k-mesh moved a soft mode's force constant by up to 0.1 eV/Å² in rutile, anatase and SrTiO₃, which is about 3% of a permittivity of 100, and 30% of one of 1,000. Equivalent axes can differ by as much. Four cases were repeated whole on finer meshes, which moved their gaps by under 1%.", "In the first 63 repeats in Quantum ESPRESSO, with other potentials, PBEsol's 1/ε differed by a median 3%. Soft crystals differed more: KTaO₃'s permittivity was about 330 here and 2,500 there, and BaO's 109 and 75.", "The learned potential slightly favours polar forms. Of the first 135 cells that were searched again from another seed, two ended lower, by 1 and 4 meV per formula unit. "], "static_permittivity_along_a_b_c": {"r²SCAN+rVV10": [40.5, 40.5, 19.7], "PBEsol": [49.5, 49.5, 20.9], "LDA": [45.2, 45.2, 19.7]}, "mean_static_permittivity": {"r²SCAN+rVV10": 33.6, "PBEsol": 40.0, "LDA": 36.7}, "optical_permittivity_along_a_b_c": {"PBEsol on the r²SCAN+rVV10 structure": [4.51, 4.51, 4.64], "PBEsol": [4.52, 4.52, 4.65], "LDA": [4.52, 4.52, 4.66]}, "along b (the most polarisable axis in PBEsol)": {"static_permittivity's_numerical_range": {"r²SCAN+rVV10": [38.6, 42.7], "PBEsol": [46.5, 53.2], "LDA": [42.6, 48.2]}, "permittivity_between_fields_of_±1_MV_per_cm": {"r²SCAN+rVV10": 40.5, "PBEsol": 50.7, "LDA": 46.2}, "polarisation_gained_in_each_field_uC_per_cm2": {"r²SCAN+rVV10": [3.49, 3.49], "PBEsol": [4.4, 4.4], "LDA": [4.0, 4.0]}, "energy_stored_in_each_field_J_per_cm3": {"r²SCAN+rVV10": [1.74, 1.74], "PBEsol": [2.23, 2.23], "LDA": [2.02, 2.02]}}, "soft_mode_along_a_b_c_per_cm": {"r²SCAN+rVV10": [107, 107, 160], "PBEsol": [95, 95, 153], "LDA": [100, 100, 161]}, "its_share_of_the_ions'_permittivity": {"r²SCAN+rVV10": [0.68, 0.68, 0.44], "PBEsol": [0.56, 0.56, 0.48], "LDA": [0.48, 0.48, 0.47]}, "the_cell's_lowest_and_highest_optical_vibration_per_cm": {"PBEsol": [31, 770]}, "gap_eV": {"r²SCAN+rVV10": 3.61, "PBEsol": 3.02, "LDA": 2.99, "HSE06": 4.64, "dielectric-dependent hybrid": 5.11, "G₀W₀": 5.2}, "dielectric-dependent_hybrid's_share_of_exact_exchange": 0.22, "space_group": {"r²SCAN+rVV10": "I4/mmm", "PBEsol": "P4_2/ncm", "LDA": "P4_2/ncm"}, "a_b_c_A": {"r²SCAN+rVV10": [4.182, 4.182, 13.436], "PBEsol": [4.175, 4.175, 13.321], "LDA": [4.141, 4.141, 13.208]}, "angles_deg": {"r²SCAN+rVV10": [90.0, 90.0, 90.0], "PBEsol": [90.0, 90.0, 90.0], "LDA": [90.0, 90.0, 90.0]}, "volume_per_formula_unit_A3": {"r²SCAN+rVV10": 117.51, "PBEsol": 116.1, "LDA": 113.25}, "mean_polar_shift_of_Zr_along_a_b_c_A": {"r²SCAN+rVV10": [0.0, 0.0, 0.0], "PBEsol": [0.0, 0.0, 0.0], "LDA": [0.0, 0.0, 0.0]}, "mean_angle_at_the_anions_that_join_octahedra_deg": {"r²SCAN+rVV10": 180.0, "PBEsol": 177.5, "LDA": 177.3}, "saddles_that_it_left": {"PBEsol": ["I4/mmm, with a vibration of 31i per cm, for a gain of 0.59 meV per formula unit"]}, "what_explains_them_in_r²SCAN+rVV10": {"by_element": {"Ba": {"mean_bond_A": 2.865, "shortest_bond_A": 2.619, "coordination": 8.6, "largest_shift_A": 0.07, "mean_PBEsol_born_charge_along_a_b_c_e": [2.54, 2.54, 3.01]}, "Zr": {"mean_bond_A": 2.099, "shortest_bond_A": 2.091, "coordination": 6.0, "largest_shift_A": 0.0, "mean_PBEsol_born_charge_along_a_b_c_e": [5.92, 5.92, 5.16]}, "O": {"largest_shift_A": 0.04, "mean_PBEsol_born_charge_along_a_b_c_e": [-2.75, -2.75, -2.8]}}, "framework's_bonds": {"ideal": 24, "lost": 0, "new": 0}, "valence_edge": {"over_the_mean_potential_at_the_oxygen_cores_eV": 121.6, "elements'_shares": {"O": 0.93, "Ba": 0.05}}, "conduction_edge": {"over_the_mean_potential_at_the_oxygen_cores_eV": 125.21, "elements'_shares": {"Zr": 0.9, "Ba": 0.07}}}, "r²SCAN+rVV10_structure": {"cell_A": [[4.182, 4.182, 0.0], [4.182, -4.182, 0.0], [0.0, 0.0, -13.436]], "fractional_positions": {"Ba": "0.0000 0.5000 0.1475; 0.0000 0.5000 0.8525; 0.5000 0.0000 0.1475; 0.5000 0.0000 0.8525; 0.0000 0.0000 0.6475; 0.0000 0.0000 0.3525; 0.5000 0.5000 0.6475; 0.5000 0.5000 0.3525", "Zr": "0.0000 0.5000 0.5000; 0.5000 0.0000 0.5000; 0.0000 0.0000 0.0000; 0.5000 0.5000 0.0000", "O": "0.0000 0.5000 0.6576; 0.0000 0.5000 0.3424; 0.2500 0.2500 0.5000; 0.0000 0.0000 0.1576; 0.0000 0.0000 0.8424; 0.5000 0.0000 0.6576; 0.5000 0.0000 0.3424; 0.2500 0.2500 0.0000; 0.2500 0.7500 0.5000; 0.2500 0.7500 0.0000; 0.7500 0.2500 0.5000; 0.7500 0.7500 0.5000; 0.5000 0.5000 0.1576; 0.5000 0.5000 0.8424; 0.7500 0.7500 0.0000; 0.7500 0.2500 0.0000"}}, "notes_on_the_results": {"doubts": ["The functionals end in different space groups, which adds to their differences."]}, "run_times": ["a search with the learned potential PET-MAD, 3 runs (16 to 28 atoms): 40 to 70 s each on 16 vCPUs (AMD EPYC, Intel Xeon).", "PBEsol relaxation in VASP, 9 runs (16 to 28 atoms): 161 to 1,376 s each on 16 vCPUs (AMD EPYC, Intel Xeon).", "PBEsol forces on displaced atoms in VASP, 5 runs (16 to 28 atoms): 486 to 1,192 s each on 16 vCPUs (AMD EPYC).", "r²SCAN+rVV10 relaxation in VASP, 4 runs (16 to 28 atoms): 866 to 2,067 s each on 16 vCPUs (AMD EPYC, Intel Xeon).", "PBEsol permittivity and Born charges by perturbation theory in VASP, 4 runs (16 to 28 atoms): 784 to 1,325 s each on 16 vCPUs (AMD EPYC).", "r²SCAN+rVV10 forces on displaced atoms in VASP, 6 runs (16 to 28 atoms): 663 to 1,448 s each on 16 vCPUs (AMD EPYC).", "LDA relaxation in VASP, 3 runs (16 to 28 atoms): 287 to 310 s each on 16 vCPUs (AMD EPYC, Intel Xeon).", "LDA forces on displaced atoms in VASP, 5 runs (16 to 28 atoms): 206 to 1,298 s each on 16 vCPUs (AMD EPYC).", "r²SCAN+rVV10 relaxation under constant forces in VASP (28 atoms): 719 s on 16 vCPUs (AMD EPYC).", "r²SCAN+rVV10 levels on a fine mesh in VASP (28 atoms): 540 s on 16 vCPUs (AMD EPYC).", "PBEsol relaxation under constant forces in VASP (28 atoms): 437 s on 16 vCPUs (AMD EPYC).", "PBEsol levels on a fine mesh in VASP, 4 runs (16 to 28 atoms): 147 to 215 s each on 16 vCPUs (AMD EPYC, Intel Xeon).", "LDA permittivity and Born charges by perturbation theory in VASP (28 atoms): 871 s on 16 vCPUs (AMD EPYC).", "LDA relaxation under constant forces in VASP (28 atoms): 596 s on 16 vCPUs (AMD EPYC).", "LDA levels on a fine mesh in VASP (28 atoms): 225 s on 16 vCPUs (AMD EPYC).", "HSE06 single point in VASP, 3 runs (16 to 28 atoms): 317 to 907 s each on 32 vCPUs (AMD EPYC, Intel Xeon).", "dielectric-dependent hybrid single point in VASP (28 atoms): 928 s on 32 vCPUs (AMD EPYC).", "PBEsol levels corrected by G₀W₀ in VASP (7 atoms): 3,167 s on 32 vCPUs (AMD EPYC)."]}